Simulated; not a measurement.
{"formula": "Bi4V2O11", "space_group": "Cm", "property": "Seebeck coefficient against doping and temperature", "of": {"carriers": "holes"}, "method": {"name": "Boltzmann equation at a constant relaxation time, on r²SCAN's bands with spin–orbit coupling", "program": "The DFT code and BoltzTraP2 26.3.1", "known_error": "In our only tests with gaps over 1 eV in r²SCAN, on three oxides and TiCoSb, whose gaps reach 2.2 eV, it fell short of all 14 measured coefficients, typically by a third."}, "notes": ["BoltzTraP2 interpolated the bands from 196 k-points that symmetry leaves distinct, and misses further points near the edges by about 2 meV.", "Each mass is that of one parabolic band with as many holes and the same conductivity or Seebeck coefficient.", "The values without an axis are for grains of all orientations side by side. In so low a symmetry the axes are the conductivity's principal ones, which are found anew at each doping and temperature.", "While one sign of carrier conducts, the coefficient depends on how the relaxation time changes with energy, and not on its length. The second set of values has scattering in proportion to the density of states, which in doped crystals missed measurements by more, nearly always falling short, and sometimes had the wrong sign.", "The highest power factor is sought among the dopings of 10¹⁷ to 10²¹ per cm³ that give the coefficient the carriers' own sign, and leave the Fermi level within 0.5 eV of the gap.", "Doping only moves the Fermi level in the static crystal's bands, which is crude at 10²¹ per cm³. Phonon drag and polarons are left out, and whether the crystal can be so doped or so heated isn't calculated.", "The remaining notes are on the crystal's structure and ground state.", "With spin–orbit coupling a gap in r²SCAN is usually too narrow, so it needn't be nearer the real one than the gap without."], "caution": "The crystal's structure or ground state is in some doubt; see the notes after the results.", "structure": {"cell": {"a": 6.054, "b": 14.491, "c": 5.967, "beta": 101.22}, "sites": [["Bi", "4b", 0, 0.1653, 0], ["Bi", "4b", -0.0071, 0.3308, 0.5028], ["V", "2a", 0.4486, 0, 1.0067], ["V", "2a", 0.9811, 0, 0.5337], ["O", "2a", 0.0846, 0, 0.2999], ["O", "2a", 0.2053, 0, 0.7801], ["O", "2a", 0.6775, 0, 0.899], ["O", "4b", 0.2113, 0.2482, 0.8309], ["O", "4b", 0.1438, 0.234, 0.3171], ["O", "4b", 0.3372, 0.3993, 0.5449], ["O", "4b", 0.4376, 0.0995, 0.1566]], "relaxed_in": "r²SCAN", "starting_structure": "a calculated one from the Materials Project"}, "values": {"net_doping_per_cm3": [1e+18, 1e+19, 1e+20, 1e+21], "seebeck_coefficient_microvolt_per_K": {"300 K": [606, 409, 218, 71], "600 K": [692, 494, 297, 114], "900 K": [734, 536, 338, 145]}, "seebeck_coefficient_with_scattering_by_density_of_states_microvolt_per_K": {"300 K": [546, 349, 164, 30], "600 K": [635, 437, 242, 64], "900 K": [684, 485, 288, 98]}, "seebeck_coefficient_by_axis_microvolt_per_K": {"best conducting": {"300 K": [603, 406, 213, 61], "600 K": [681, 483, 286, 100], "900 K": [719, 521, 323, 127]}, "second": {"300 K": [611, 414, 225, 82], "600 K": [705, 507, 311, 128], "900 K": [750, 552, 355, 163]}, "third": {"300 K": [608, 410, 223, 80], "600 K": [702, 504, 308, 125], "900 K": [746, 547, 350, 157]}}, "conductivity_over_relaxation_time_1e18_per_ohm_m_s": {"300 K": [0.012, 0.12, 1.2, 9.4], "600 K": [0.0096, 0.096, 0.94, 7.6], "900 K": [0.0072, 0.072, 0.71, 5.9]}, "conductivity_over_relaxation_time_by_axis_1e18_per_ohm_m_s": {"best conducting": {"300 K": [0.02, 0.2, 2.0, 14], "600 K": [0.015, 0.15, 1.5, 11], "900 K": [0.011, 0.11, 1.1, 8.3]}, "second": {"300 K": [0.01, 0.099, 0.97, 8.8], "600 K": [0.0086, 0.086, 0.85, 7.4], "900 K": [0.0069, 0.069, 0.68, 6.0]}, "third": {"300 K": [0.0059, 0.059, 0.57, 5.1], "600 K": [0.005, 0.05, 0.49, 4.2], "900 K": [0.0039, 0.039, 0.39, 3.4]}}, "fermi_level_below_the_valence_band_top_eV": {"300 K": [-0.12, -0.06, 0.01, 0.13], "600 K": [-0.3, -0.18, -0.05, 0.1], "900 K": [-0.5, -0.33, -0.14, 0.06]}, "conductivity_mass_in_electron_masses": {"300 K": [2.3, 2.4, 2.4, 3.0], "600 K": [2.9, 2.9, 3.0, 3.7], "900 K": [3.9, 3.9, 4.0, 4.8]}, "seebeck_mass_in_electron_masses": {"300 K": [2.4, 2.4, 2.4, 2.4], "600 K": [2.3, 2.3, 2.3, 2.1], "900 K": [2.1, 2.1, 2.1, 1.9]}, "highest_power_factor_over_relaxation_time_1e10_W_per_m_K2_s": {"300 K": 6.4, "600 K": 12, "900 K": 13}, "doping_at_that_power_factor_per_cm3": {"300 K": 3e+20, "600 K": 4e+20, "900 K": 6e+20}, "seebeck_coefficient_at_that_power_factor_microvolt_per_K": {"300 K": 145, "600 K": 175, "900 K": 189}, "gap_of_these_bands_eV": 2.57}, "ground_state": {"method": "r²SCAN", "program": "dft", "energy_above_hull_meV_per_atom": 39, "magnetic_order": "none"}, "notes_on_the_results": {"notes": ["The bands have a gap of 2.57 eV, against a gap of 2.79 eV without spin–orbit coupling.", "Within 0.3 eV of their top, the valence bands have maxima at Γ (one valley) and at the zone-boundary point k = (0, 0, 0.5) (one valley, 0.30 eV lower). Here k is in the reciprocal axes of the conventional cell. Valleys with a barrier of under 15 meV between them count as one.", "The remaining notes are on the crystal's structure and ground state.", "The crystal's relaxation moved far from the starting structure.", "Such an estimate is often off by about 10 meV per atom. The estimate rests on a structure that a learned potential relaxed, and DFT didn't.", "Another structure of this formula, one from the Materials Project in space group P2_1/c, lies 34 meV per atom below the crystal.", "Without spin–orbit coupling, a wide gap in r²SCAN of an oxide of Bi is typically within about 10% of the measured edge of absorption."]}, "run_times": {"this_property": ["r²SCAN+SOC single point with band energies, 3 runs (17 atoms, 36 k-points): from 15 s (bands at 5 k-points) to 76 s (bands at 178 k-points) on 16 vCPUs (AMD EPYC), summing to 2.2 min.", "BoltzTraP2, band interpolation and Boltzmann transport (17 atoms, 28 bands, 196 irreducible k-points): 10 s on 4 vCPUs (Intel Xeon).", "BoltzTraP2, band interpolation and search for valleys (17 atoms, 28 bands, 196 irreducible k-points): 3 s on 4 vCPUs (Intel Xeon).", "Together these used 36 vCPU-minutes."]}}